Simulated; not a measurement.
{"formula": "ZrNi2Al3", "space_group": "P6/mmm", "property": "orbital make-up of the electronic states", "method": {"name": "r²SCAN, with Löwdin's projections of the states", "program": "our DFT code", "known_error": "In our tests on 61 crystals, our DFT code and VASP agreed within 0.05 eV on a centre and 1 point on a share nine times in ten, but another choice of orbitals often changes a share by 10 to 60% of itself, and typically moves a centre by 0.1 eV, or by 0.3 for an early metal's d and 0.7 for a metal's p."}, "notes": ["Our DFT code projects the states on free atoms' orbitals, made orthogonal by Löwdin's method, and our own script averages over energy, so counts and shares are approximate.", "A shell's centre is the mean energy of the middle 80% of its filled states, over all its element's atoms, and its marks are the means around their 10% and 90% points. Its count includes its share of the bonds, so a formally empty shell has one too.", "Energies are from the Fermi level, and states are counted down to −12 eV, or −17 for Zr 4d and Al 3p. A shell may have gaps between its marks, so its centre is a mean and needn't be a level. Weight in a distant band can pull a mark far out, and the centre too.", "Densities of states are of both spins, and are converged to about 5%, except beside narrow peaks and in dips. Those at the Fermi level are averaged over about 0.1 eV, so beside a steep edge they take in its tail.", "The rest of the states lies in shells that aren't named, such as most elements' outer s, or in no orbital, as between the atoms. Most metals' empty p shells aren't projected on, so their neighbours' counts and shares take in part of that weight."], "values": {"filled_shells": {"Zr 4d": {"electrons_per_atom": 3.0, "centre_eV": -2.2, "lower_mark_eV": -5.2, "upper_mark_eV": -0.5}, "Ni 3d": {"electrons_per_atom": 8.9, "centre_eV": -2.33, "lower_mark_eV": -3.6, "upper_mark_eV": -1.1}, "Al 3p": {"electrons_per_atom": 2.5, "centre_eV": -3.82, "lower_mark_eV": -7.8, "upper_mark_eV": -0.8}}, "states_at_the_fermi_level_per_eV_per_atom": 0.39, "mean_states_per_eV_per_atom_in_ranges_from_the_fermi_level": {"−1.5 to 0 eV": 0.71, "−0.3 to 0 eV": 0.47, "0 to 0.3 eV": 0.32, "0 to 1.5 eV": 0.39}, "shares_at_the_fermi_level_percent": {"Ni 3d": 37, "Al 3p": 29, "Zr 4d": 28, "the rest": 7}, "states_at_the_fermi_level_per_eV_per_atom_of_its_element": {"Zr 4d": 0.64, "Ni 3d": 0.42, "Al 3p": 0.22}}, "structure": {"cell": {"a": 5.085, "c": 3.905}, "sites": [["Zr", "1a", 0, 0, 0], ["Ni", "2c", "1/3", "2/3", 0], ["Al", "3g", 0.5, 0, 0.5]], "relaxed_in": "r²SCAN", "starting_structure": "a calculated one from the Alexandria database"}, "ground_state": {"method": "r²SCAN", "program": "our DFT code", "energy_above_hull_meV_per_atom": 56, "magnetic_order": "none"}, "notes_on_the_results": {"notes": ["Within 1.5 eV of the Fermi level the density of states, per eV and atom and averaged over about 0.1 eV, is highest (1.50) at −1.40 eV. It stays above half of that from −1.73 to −1.18 eV, which reaches beyond those 1.5 eV. Within 1.5 eV of the Fermi level it is lowest (0.28) at +0.80 eV."]}, "run_times": {"this_property": ["Our DFT code, r²SCAN single point with density of states (6 atoms, 576 k-points, 3,825-point k-mesh for the density of states): 22 s on 4 vCPUs (AMD EPYC)."]}}